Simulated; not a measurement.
{"formula": "CsMnCl3·2H2O", "space_group": "Pcca", "property": "altermagnetism and spin splitting", "method": {"name": "r²SCAN+U (U = 1.7 eV on Mn)", "program": "dft", "known_error": "Its classing of a given order agreed with a second analysis for all 137 antiferromagnets in our tests, so it is as sure as the calculated order and structure."}, "notes": ["These values belong to the calculated collinear order, which may well not be the real one, and another order would have others.", "The remaining notes are on the crystal's structure and ground state.", "In our tests on five chlorides and bromides, the gap in r²SCAN with a U was up to 1.5 eV too narrow.", "r²SCAN+U can choose the wrong magnetic order, or give one to a crystal that really has none."], "caution": "Some of these results are doubtful; see the notes after them.", "structure": {"cell": {"a": 9.053, "b": 7.314, "c": 11.481}, "sites": [["Cs", "4d", 0.25, 0, 0.1482], ["Mn", "4c", 0, 0.4711, 0.25], ["O", "8f", 0.0705, 0.312, 0.87], ["H", "8f", 0.0227, 0.3069, 0.9462], ["H", "8f", 0.1766, 0.3016, 0.8847], ["Cl", "4e", 0.25, 0.5, 0.1499], ["Cl", "8f", 0.0896, 0.2268, 0.3915]], "relaxed_in": "r²SCAN+U (U = 1.7 eV on Mn)", "starting_structure": "a measured one from the Crystallography Open Database"}, "values": {"is_altermagnet": false, "largest_spin_moment_within_a_sphere_μB": 4.28, "best_other_order_less_best_altermagnet_meV_per_magnetic_atom": -0.1}, "measured": ["Measured: ordered moment 4 μB (for Mn, 0 K, neutron diffraction)."], "ground_state": {"method": "r²SCAN+U", "program": "dft", "energy_above_hull_meV_per_atom": 0, "magnetic_order": "antiferromagnetic"}, "notes_on_the_results": {"notes": ["In the calculated order, spins are opposed in all of the Mn–Mn pairs at 4.55 Å and in all at 5.76 Å. The real crystal's pattern can be another.", "It isn't an altermagnet, since an inversion takes one spin's atoms to the other's, which makes the two spins' bands the same at every k-point. Of the orders that were searched, the best altermagnet lies within 0.5 meV per Mn of it, which is too close to rank. That compares the best order of each sort on the structure and k-points of the search's rougher runs, and so leaves out what each gains by relaxing."]}}